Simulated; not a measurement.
{"formula": "Cs3Hg2CdBr9", "space_group": "P-3m1", "property": "plasma frequency and Fermi velocity", "method": {"name": "r²SCAN+rVV10", "program": "The DFT code and BoltzTraP2 26.3.1", "known_error": "In our tests on 28 metals, its plasma frequencies missed the measured ones by 13% in the median and were mostly too high, most of all in the magnets Fe and FeSn, at 1.7 and 2.6 times the measured."}, "notes": ["BoltzTraP2 interpolated the bands from 131 irreducible k-points. The sums over the Fermi surface are at 300 K, without spin–orbit coupling. The plasma frequency is Drude's, unscreened. All electrons are taken to have one mean free path λ, which isn't calculated. Correlations that make electrons heavier are left out."], "caution": "Some of these results are doubtful; see the notes after them.", "values": {"plasma_frequency_eV": 0.62, "rms_fermi_velocity_1e5_m_per_s": 3.23, "resistivity_times_mean_free_path_1e-16_ohm_m2": 569, "lowest_plasma_frequency_eV": 0.61, "highest_plasma_frequency_eV": 0.62, "resistivity_times_mean_free_path_along_best_axis_1e-16_ohm_m2": 563, "resistivity_times_mean_free_path_along_worst_axis_1e-16_ohm_m2": 580}, "structure": {"cell": {"a": 7.824, "c": 9.584}, "sites": [["Cs", "1a", 0, 0, 0], ["Cs", "2d", "1/3", "2/3", 0.3336], ["Hg", "2d", "1/3", "2/3", 0.8323], ["Cd", "1b", 0, 0, 0.5], ["Br", "3e", 0.5, 0, 0], ["Br", "6i", 0.1656, 0.8344, 0.6648]], "relaxed_in": "r²SCAN+rVV10", "starting_structure": "a calculated one from the Alexandria database"}, "ground_state": {"method": "r²SCAN+rVV10", "program": "dft", "energy_above_hull_meV_per_atom": 20, "magnetic_order": "none"}, "notes_on_the_results": {"notes": ["The plasma frequency is 0.62 eV in the ab plane and 0.61 along c, with a root mean square of 0.62. On their own k-mesh, these sums have 0.047 states per eV and atom at the Fermi level.", "The resistivity times λ is 563 × 10⁻¹⁶ Ω m² in the ab plane and 580 along c, with a harmonic mean of 569.", "In this method it has few carriers, whose number rests on a slight overlap of the bands, so these figures are only rough."]}, "run_times": {"this_property": ["r²SCAN+rVV10 single point with band energies, 5 runs (15 atoms, 100 k-points): from 15 s (bands at 24 k-points) to 46 s (bands at 320 k-points) on 16 vCPUs, summing to 2.1 min.", "BoltzTraP2, band interpolation and Boltzmann transport, 3 runs (15 atoms, 3 bands): from 3 s (24 irreducible k-points) to 3 s (131 irreducible k-points) on 4 vCPUs (Intel Xeon), summing to 9 s.", "Together these used 35 vCPU-minutes."]}}